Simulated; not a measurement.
{"formula": "Ag2MnAlSe4", "space_group": "I-4", "property": "surface energy and work function", "of": {"face": "(1 0 1)", "terminations": ["half a plane of Ag, with Se at 0.81 Å and Mn at 1.31 Å beneath it as cut", "half a plane of Ag, with Se at 0.70 Å beneath it as cut"]}, "method": {"name": "r²SCAN+rVV10 on a slab", "program": "dft", "known_error": "In our r²SCAN tests on four faces of Fe and Ni, work functions were 0.25 to 1.0 eV too low, and Fe's mean surface energy matched measurement; other magnets' are untested."}, "notes": ["The slab was started in the crystal's magnetic order, and no other was tried at the face.", "The surface stress is rough: in our test on one face of a metal, it went from 0.8 to 1.9 N/m with the mesh and the thickness.", "The moments are sizes, for each element's outermost atoms, however deep those lie. Each is within a sphere whose radius is about 0.4 of its atom's shortest bond, so a change in that bond at the face changes the value by that alone.", "The cut leaves half of one plane on each side, and a face that ends in a whole plane can have very different values.", "The cut breaks 8.0 Ag–Se (2.61 to 2.62 Å) and 2.7 Mn–Se (2.47 Å) bonds per nm², for the two new faces together.", "The slab's two sides differ, so its energy and stress are their means, and any pair of numbers is in the order of the terminations.", "The slab is bare and stoichiometric. A learned potential (PET-OMat) chose its cut and starting positions, from which r²SCAN+rVV10 relaxed it, with its middle held. A reconstruction may have been missed, and no other thickness was tried.", "The remaining notes are on the crystal's structure and ground state.", "Without a U, r²SCAN+rVV10 can turn an insulating sulfide or selenide with moments into a metal, as r²SCAN did GaV₄S₈ in our tests, though most such metals had no gap in HSE06 either.", "r²SCAN+rVV10 can give a metal moments that are too large, or that the real one lacks, and can choose the wrong order."], "caution": "Some of these results are doubtful; see the notes after them.", "values": {"mean_surface_energy_J_per_m2": 0.56, "work_function_eV": [5.65, 5.83], "mean_tensile_surface_stress_averaged_over_directions_N_per_m": 0.0, "outer_atoms_move_out_from_slab_middle_A": [{"Ag": -1.3}, {"Ag": -1.14}], "moment_within_spheres_of_topmost_atoms_μB": [{"Mn": 4.1}, {"Mn": 3.99}], "their_moment_within_spheres_in_the_crystal_μB": [{"Mn": 4.04}, {"Mn": 4.04}]}, "structure": {"cell": {"a": 5.897, "c": 11.292}, "sites": [["Ag", "2a", 0, 0, 0], ["Ag", "2c", 0, 0.5, 0.25], ["Mn", "2b", 0, 0, 0.5], ["Al", "2d", 0, 0.5, 0.75], ["Se", "8g", 0.2229, 0.2562, 0.6278]], "relaxed_in": "r²SCAN+rVV10", "starting_structure": "a calculated one from the Alexandria database", "slab": {"atoms": 32, "thickness_A": 10.5, "surface_cell": {"a": 7.02, "b": 10.9, "gamma": 100.9}}}, "ground_state": {"method": "r²SCAN+rVV10", "program": "dft", "energy_above_hull_meV_per_atom": 58, "magnetic_order": "ferromagnetic"}, "notes_on_the_results": {"notes": ["Relaxing forms new Ag–Ag bonds of 2.85 Å.", "It moves Ag atoms by up to 1.4 Å, so the values are of a face that has rearranged, and may no longer end as it was cut.", "Another cut of this face gives 0.53 J/m², as the mean of its two sides.", "The remaining notes are on the crystal's structure and ground state.", "The Mn ions lie on a symmetry axis and, by a rough count from the net moment, may have their d level partly filled. Uniform strains that split it led to no clearly lower state, but no run started from a Jahn–Teller distortion that alternates from ion to ion. So r²SCAN+rVV10 could have missed a gap that needs such a distortion, or an order of the orbitals or charges."]}, "run_times": {"this_property": ["The learned potential PET-OMat, first guess at the structure, which DFT may not use (8 atoms): 13 s on 4 vCPUs (Intel Xeon).", "The learned potential PET-OMat, screening and relaxations of candidate slabs, 3 runs (at most 96 atoms): from 49 s (1 face) to 6.0 min (14 faces) on 16 vCPUs (AMD EPYC), summing to 8.0 min.", "r²SCAN+rVV10 relaxation in a fixed cell, 5 runs (spin-polarised, cell with vacuum): from 86 s (24 atoms, 36 k-points, 6 steps) to 18 min (48 atoms, 18 k-points, 12 steps) on 16 vCPUs, summing to 26 min.", "r²SCAN+rVV10 single point, 10 runs (spin-polarised): from 46 s (16 atoms, 100 k-points, cell with vacuum) to 6.4 min (16 atoms, 520 k-points) on 16 vCPUs, summing to 28 min.", "Together these used 17 vCPU-hours.", "These runs were for 5 cuts of its faces together."]}}